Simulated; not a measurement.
{"formula": "Ti2PbC", "space_group": "P6_3/mmc", "property": "surface energy and work function", "of": {"face": "(1 0 -1 1)", "terminations": ["Ti, with C at 1.12 Å beneath it as cut", "Pb, with Ti at 0.44 Å and C at 1.14 Å beneath it as cut"]}, "method": {"name": "r²SCAN on a slab", "program": "dft", "known_error": "In our r²SCAN tests, work functions were 0.2 eV too low on average and up to 0.7 (37 faces of 16 crystals), and five elements' mean surface energies within 21% of measurement; compounds' are untested."}, "notes": ["The surface stress is rough: in our test on one face of a metal, it went from 0.8 to 1.9 N/m with the mesh and the thickness.", "The cut isn't flat, but goes round some atoms.", "The cut breaks 26.3 Ti–Ti (2.84 to 3.22 Å), 11.0 Ti–Pb (3.04 Å), 8.8 Pb–Pb (3.22 Å) and 8.8 Ti–C (2.15 Å) bonds per nm², for the two new faces together.", "The slab's two sides differ, so its energy and stress are their means, and any pair of numbers is in the order of the terminations.", "The slab is bare and stoichiometric. A learned potential (PET-OMat) chose its cut and starting positions, from which r²SCAN relaxed it, with its middle held. A reconstruction may have been missed, and no other thickness was tried.", "The values leave out spin–orbit coupling."], "structure": {"cell": {"a": 3.216, "c": 13.919}, "sites": [["Ti", "4f", "1/3", "2/3", 0.5774], ["Pb", "2c", "1/3", "2/3", 0.25], ["C", "2a", 0, 0, 0]], "relaxed_in": "r²SCAN", "starting_structure": "a calculated one from the Materials Project", "slab": {"atoms": 32, "thickness_A": 10.9, "surface_cell": {"a": 3.22, "b": 14.29, "gamma": 83.5}}}, "values": {"mean_surface_energy_J_per_m2": 1.55, "work_function_eV": [3.31, 3.83], "mean_tensile_surface_stress_averaged_over_directions_N_per_m": 2.6, "outer_atoms_move_out_from_slab_middle_A": [{"Ti": -0.36}, {"Pb": 0.21}]}, "ground_state": {"method": "r²SCAN", "program": "dft", "energy_above_hull_meV_per_atom": 0, "magnetic_order": "none"}, "run_times": {"this_property": ["The learned potential PET-OMat, first guess at the structure, which DFT may not use (8 atoms): 7 s on 4 vCPUs (Intel Xeon).", "The learned potential PET-OMat, screening and relaxations of candidate slabs, 3 runs (at most 112 atoms): from 56 s (1 face) to 4.4 min (13 faces) on 16 vCPUs (AMD EPYC), summing to 6.8 min.", "r²SCAN relaxation in a fixed cell (8 atoms, 144 k-points, cell with vacuum, 4 steps): 27 s on 4 vCPUs (Intel Xeon Platinum 8488C).", "r²SCAN relaxation in a fixed cell (32 atoms, 36 k-points, cell with vacuum, 5 steps): 4 s on one H100 GPU.", "r²SCAN single point, 5 runs: from 16 s (8 atoms, 1,445 k-points) to 86 s (32 atoms, 68 k-points, cell with vacuum) on 4 vCPUs, summing to 3.9 min.", "r²SCAN relaxation in a fixed cell (32 atoms, 36 k-points, cell with vacuum, 7 steps): 2.6 min on 16 vCPUs (Intel Xeon).", "r²SCAN single point (32 atoms, 68 k-points, cell with vacuum): 2.1 min on 16 vCPUs (Intel Xeon).", "Together these used 3.4 vCPU-hours and 4 s of an H100.", "These runs were for 3 cuts of its faces together."]}}